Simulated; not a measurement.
{"fragment": "CHCHC", "formula": "C3H2", "face": "δ-Ni₂Si(100)", "about": "Part of a network of reactions for the thermal atomic layer deposition of Ni2Si on itself. The slab was cut from the crystal at rev-vdW-DF2's lattice (a = 5.016, b = 3.715, c = 7.040 Å), and is 6.9 Å thick, with its lowest 44% of atoms held and Ni outermost. In rev-vdW-DF2 it had the lowest surface energy, by only 1 to 3%, of 57 endings of 9 low-index faces that aren't polar, each in its smallest cell, at chemical potentials midway between those of the film's equilibria with its two neighbouring solids. In rev-vdW-DF2's tests of this slab with Cl, CO and an adatom, a finer k-mesh than the energies' moved an energy of adsorption by up to 0.007 eV (0.5%), a wider cell (where the site was the same) by 0.009 eV (0.7%), and more held layers by 0.07 eV (5.0%), where the percentages are of those energies' mean size. The film is taken to be this form of the crystal, though it may grow in another, or be amorphous.", "method": "Plane-wave PAW DFT. rev-vdW-DF2 made the structures and vibrations, from starts that learned potentials proposed, and r²SCAN+rVV10, optB88-vdW and RPBE are single points on those structures. optB88-vdW is close kin to rev-vdW-DF2, so their agreement shows little, and RPBE has no dispersion, so it binds large fragments too weakly. A star marks what is adsorbed. Each fragment is alone in its cell on a clean face, where a film that grows is crowded and rough. Energies are electronic, with no zero-point energy unless they say so. The slab is Ni48Si24, with its lowest 32 atoms held, in a cell of 1.05 nm² by 22.5 Å, with a dipole correction. Its k-mesh is 2×2 shifted for structures and 3×3 for energies, which are extrapolated from a Gaussian smearing of 0.2 eV. Each energy had a search for lower electronic states. rev-vdW-DF2's also tested for a magnet, and the other methods have spin only where it found one. Free molecules and solids were relaxed in rev-vdW-DF2 too, in cells and meshes of their own, and each method has one cutoff for them and the slab. Atoms count as bonded within 1.22 times the sum of their covalent radii plus 0.1 Å, and hollows of different stacking aren't told apart. Wavenumbers are with the slab held still, so by the reduced mass the stretch of a bond to one of its atoms is too low, by up to about half where that atom is much the lighter.", "search": "The learned potential PET-MAD relaxed 112 starts, which were made by docking it at random sites. It then tried 64 changes to the lowest. Another learned potential relaxed 144 more starts. DFT relaxed 5 of the proposed structures.", "known_errors": ["Against 9 binding energies of H, O and small molecules on Ru, Rh and Ir, derived from measurements, the mean absolute error was 0.33 eV (29% of the mean size) in rev-vdW-DF2, 0.49 (43%) in r²SCAN+rVV10, 0.33 (29%) in optB88-vdW and 0.29 (25%) in RPBE. In rev-vdW-DF2, all of them were too strong. RPBE's error is mostly that of NH₃ and two alkanes, which it binds too weakly or not at all. In rev-vdW-DF2, 7 differences between them of over 0.2 eV (0.61 on average) were 25% off, and 100% had the right sign. So rev-vdW-DF2 missed our pass mark (0.2 eV and 25%, with differences under 50% off and 85% right in sign). Trends between faces are barely tested. No measured case had a halogen, a precursor or a large ligand, or was on Mo or a compound.", "A random 75 early fragments were searched again, about three times as hard and from another seed. In rev-vdW-DF2 that found a state over 0.1 eV lower (3% of a mean formation energy) in 6 of them, by at most 0.8 eV. The larger ones among them had had about 50 to 65 starts on PET-MAD, where later ones have 112."], "first_starts_that_became_something_else_on_PET-MAD": {"cyclo[CCHCH]*": 4}, "formation_energy_eV": {"reaction": "3 CH4(g) → CHCHC* + 5 H2(g)", "rev-vdW-DF2": 3.65, "r²SCAN+rVV10": 3.88, "optB88-vdW": 3.76, "RPBE": 4.66, "range": "1.01 eV, 25% of their mean size (0.23 eV without RPBE)", "signs": "agree"}, "in_rev-vdW-DF2": {"bonded": "C to 3 Ni and 1 Si; C to 1 Ni; C to 1 Ni and 1 Si", "bonds_to_the_slab_Å": {"C1–Ni(s)": [1.9, 2.02, 2.02], "C1–Si(s)": [1.97], "C2–Ni(s)": [2.04], "C4–Si(s)": [1.89], "C4–Ni(s)": [2.08]}, "own_bonds_Å": {"C1–C2": 1.43, "C2–H3": 1.1, "C2–C4": 1.42, "C4–H5": 1.09}, "bader_charge_e": -1.6, "bader_charges_e": {"C1": -0.91, "C2": -0.06, "H3": 0.06, "C4": -0.76, "H5": 0.05}, "work_function_eV": {"clean": 4.95, "with_it": 4.62}, "d_band_centre_of_the_bonded_atoms_when_clean_eV": -1.52, "largest_move_of_a_slab_atom_Å": 0.14, "wavenumbers_cm-1": "243 260 358 407 454 507 693 793 899 1033 1142 1245 1318 3022 3045", "poses_and_their_eV_above_it_on_the_structures_mesh": [["C to 3 Ni and 1 Si; C to 1 Ni; C to 1 Ni and 1 Si", 0.0], ["C to 3 Ni and 1 Si; C to 1 Ni; C to 1 Ni and 1 Si", 0.39], ["C to 2 Ni and 1 Si; C to 1 Ni and 1 Si", 0.4], ["C to 3 Ni and 1 Si; C to 1 Ni; C to 2 Ni", 0.52], ["C to 2 Ni and 1 Si; C to 1 Ni; C to 2 Ni", 0.53]], "structure_Å": "C1 0.00 0.00 0.56; C2 -0.98 0.20 1.58; H3 -0.67 0.45 2.61; C4 -2.34 0.22 1.20; H5 -3.10 0.54 1.92; Ni(s) -0.56 -0.61 -1.28; Si(s) 1.07 1.10 -0.68; Ni(s) -1.21 1.54 0.05; Ni(s) 1.43 -1.14 0.04; Si(s) -2.79 -0.26 -0.57"}, "run_times": ["a search for a fragment's poses with the learned potential PET-MAD (77 atoms): 596 s on 16 vCPUs (AMD EPYC).", "relaxations with a learned potential, and not DFT (77 atoms): 24 s on one shared H100.", "rev-vdW-DF2 relaxation of a slab, 6 runs (72 to 77 atoms): 23 to 116 s each on 16 vCPUs (AMD EPYC).", "rev-vdW-DF2 single point on a slab, with a search for lower electronic states, 3 runs (72 to 77 atoms): 21 to 473 s each on 16 vCPUs (AMD EPYC, Intel Xeon).", "r²SCAN+rVV10 single point on a slab, with a search for lower electronic states, 2 runs (72 to 77 atoms): 89 to 142 s each on 16 vCPUs (AMD EPYC).", "optB88-vdW single point on a slab, with a search for lower electronic states, 2 runs (72 to 77 atoms): 32 to 72 s each on 16 vCPUs (AMD EPYC, Intel Xeon).", "RPBE single point on a slab, with a search for lower electronic states, 2 runs (72 to 77 atoms): 26 to 35 s each on 16 vCPUs (AMD EPYC).", "rev-vdW-DF2 force constants of an adsorbate by finite differences in the DFT code (77 atoms): 328 s on 16 vCPUs (AMD EPYC)."]}